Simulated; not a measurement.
{"subject": "A step of wet etching: the In–N bond of InCl₂(H₂O)–NH₂, attacked in water by H₃O⁺ (hydrolysis), with 3 further water molecules", "context": "The cluster is a free molecule that stands for one site of InN, with no lattice to hold it. A metal starts with at most four neighbours here, fewer than it has in many solids, and so may react far more easily than its film. Its levels include its uptake of water, which is taken to be fast, so they aren't like for like with a nonmetal's. It can take up only the case's own few waters, which it shares with any second metal, so it may still have too few. The etchant is met in acid baths. Clusters and etchants are crossed systematically, so this needn't be a workable etch, and one step's rate isn't a film's etch rate.", "cluster_smiles": "[OH2]->[In:1]([Cl])([Cl])[NH2:2]", "etchant_smiles": "[OH3+:3]", "numbered_atoms": "1 is the centre, 2 leaves it, and 3 or an atom like it attacks. Protons on N, O, S and halogens are free to move, so the names are of the starting forms.", "total_charge": 1, "method": {"search": "A learned potential (OrbMol-v2), with a correction for the solvent that we fitted to DFT, searched at random for the complexes, intermediates and saddles, with protons passing directly or by way of the other molecules. It kept only paths on which the named etchant breaks the named bond, though a water may bind the centre too, and which leave the cluster's other bonds whole. So an attack by another of the molecules, on another bond or on a capping group may be faster. Most of that search ran on a quicker network that we taught to copy the potential, which then refined the lowest. A second search tried more of the waters on each metal, and other ways of sharing them and their protons, at the minima and saddles of the likelier paths, and a third did so again at those that then seemed to decide the barrier. DFT converged those that seemed clearly lower, and ωB97M-V chose among them. B3LYP-D4 binds each of a metal's ligands about 10 kJ/mol more weakly than ωB97M-V. That, and its liking for H₃O⁺, were then allowed for in choosing those forms, the paths and the side wells. All structures are closed shells, so no path by way of radicals, or of the solid's own electrons and holes, was searched.", "structures_and_vibrations": "B3LYP-D4 in PySCF, in a C-PCM continuum of water with SMD's radii (but at least 2 Å for metals), then converged the lowest candidates, followed each saddle downhill to both its ends by relaxations in short steps, and gave the vibrations, by differences of its forces. Its basis is def2-SVP on H to F, and def2-TZVP on heavier atoms without the main groups' f functions, with diffuse functions on N, chalcogens and halogens. Every structure, vibration and energy here is from DFT or beyond. ", "energies": "Final energies are single points by PySCF, in the def2-TZVPD basis with density fitting, in SMD's continuum of water at 25 °C, with SMD18's radii for Br and I and at least 2 Å for each metal. Elements past Kr have def2's scalar-relativistic core potentials, and there is no other relativity, no spin–orbit coupling and no counterpoise correction. The second continuum is C-PCM, with 1.2 times the van der Waals radii (1.32 Å for H, and at least 2.4 Å for metals) and no surface tensions. The values in a vacuum are on the same structures. There most ions with two or more negative charges don't bind their last electrons, which only the basis holds in. CCSD(T) is a composite estimate of its basis limit in a vacuum, with ωB97M-V's solvation energy added: Hartree–Fock in quadruple zeta, MP2's correlation extrapolated from triple and quadruple zeta (both by PySCF), and Psi4's DLPNO-CCSD(T) less its local MP2 in triple zeta, with its normal cut-offs, but for a tight one on pairs and looser ones on triples. The bases are jun-cc-pV(n+d)Z for H, B to F and Al to Cl, cc-pwCVnZ for the d block, and aug-cc-pwCVnZ less its highest diffuse shell for the heavier p block, with core potentials from Cu on. The d block's outer cores and the heavier p block's d shells are correlated, and other cores are frozen. On 14 small reactions of ours, the local approximation was 0.014 eV (0.6% of their mean size) from canonical CCSD(T) on average, and at most 0.04 eV (3%), and bound every complex a little too weakly.", "charges_and_bond_orders": "Charges, Wiberg's bond orders (both in intrinsic atomic orbitals) and frontier levels are ωB97M-V's in SMD. Atoms are numbered by their lines in that point's own structure, and angles are in degrees.", "free_energies": "A free energy adds to each method's energy the zero-point and thermal terms of a rigid rotor and harmonic oscillator, with Grimme's free-rotor entropy for soft modes, at 1 mol/L. Each state is the lowest arrangement that was found for it, with no symmetry number or entropy of conformers, so values are for one bond. Changes of conformer and of hydrogen bonds, the moves of protons away from an intermediate's centre or within the reactants' and products' complexes, and a metal's uptake of water are all taken to be fast.", "barriers_and_rates": "The barrier is the largest rise in free energy along the path, from the separate reactants, their complex, or any intermediate that is reached before that rise's top. B3LYP-D4, with estimated thermal terms, judges which minima off the path are so reached. But where such a minimum seemed deep enough to raise the barrier, and its way in lay within about 30 kJ/mol of that top, ωB97M-V at 25 °C settles it for all methods. Every method's barrier is along the path that is lowest by ωB97M-V, which needn't be its own lowest. Rates are Eyring's, with no tunnelling or recrossing. The continuum is that of pure water at 25 °C at every temperature, which is a rough stand-in for a hot or concentrated bath, and its own entropy is counted in the energy. Bringing molecules together costs a gas's entropy here, so a barrier from the separate reactants probably grows too fast with temperature, by roughly 15 kJ/mol in 100 K, and these rates give no reliable activation energy."}, "known_errors": "These calculations missed their check against measurements, in every method. On 31 measured rates of molecules in water, ωB97M-V's barriers are 13 kJ/mol (17%) off on average, which is over a hundredfold in rate. It orders 49 of 53 clearly different pairs of molecules' rates rightly, but its differences are about as far off as the measured ones are large. Against 19 etch rates of Si, Ge and their compounds, each taken as one site's barrier, it's 27 kJ/mol (30%) off, and orders only 16 of 21 clear pairs rightly, so it doesn't predict selectivities. Its 22 activation energies are 30 kJ/mol (51%) too low on average. No molecule tested an oxidation, fluoride's attack on Si, or any bond of Si or Ge but Si–O, and nothing tested HfO₂, ZrO₂, a low-k film or any III–V compound but AlN. For metals, ωB97M-V's barriers are 15 kJ/mol (29%) too low on average for eight exchanges on dissolved Al and Ga. Against nine etch rates of metals' oxides they are 44 (54%) too low, and order only 8 of 14 clear pairs rightly. Water's own path also runs in such a bath, so a barrier above water's doesn't mean that this etchant slows the step. In our own tests, three new searches in place of the one, with an earlier and less thorough way of following them up, moved 102 barriers by 4 kJ/mol (6%) on average, 13 of them by over 10, and by at most 26. Converging and vibrating the structures again in a triple-zeta basis on every atom moved 21 smaller cases' barriers by 1.2 kJ/mol (1.4%) on average, and by at most 4. The forces leave out the grid's response. Adding it, on a finer grid, moved 34 structures' free energies by 0.3 kJ/mol on average (0.4% of a typical barrier), and by at most 3.", "separate_reactants": {"about": "The zero of every level is the cluster alone at 1 mol/L, and the etchant together with its waters at 1 mol/L, each in the continuum. The cluster's form has NH₃(In) and OH(In) in place of the named form's NH₂(In) and OH₂(In), since none was found that is clearly lower by ωB97M-V. Its metal has taken up no more water there, so the other levels include any that it then binds.", "cluster": {"centre": "In2", "centre's_charge": 1.39, "centre's_neighbours": [{"atoms": "In2–N1", "group": "NH₃, which leaves", "length_ang": 2.212, "bond_order": 0.4, "charge": -0.82, "hydrogen_bonds_accepted": 0}, {"atoms": "In2–O3", "group": "OH", "length_ang": 2.044, "bond_order": 0.6, "charge": -0.99, "hydrogen_bonds_accepted": 0, "angle_from_the_leaving_atom": 104}, {"atoms": "In2–Cl4", "group": "Cl", "length_ang": 2.409, "bond_order": 0.71, "charge": -0.52, "hydrogen_bonds_accepted": 0, "angle_from_the_leaving_atom": 106}, {"atoms": "In2–Cl5", "group": "Cl", "length_ang": 2.409, "bond_order": 0.71, "charge": -0.53, "hydrogen_bonds_accepted": 0, "angle_from_the_leaving_atom": 106}], "highest_filled_eV": -10.708, "lowest_empty_eV": 0.014}, "etchant_with_its_waters": {"molecules": "H₃O⁺ + 3 H₂O", "highest_filled_eV": -12.24, "imaginary_modes_counted_as_real_per_cm": ["30i"]}}, "mechanism": "hydrolysis, in which the metal's uptake of water isn't counted as a step of its own", "lowest_path_found": [{"point": "the reactants' complex", "molecules": "InH₉NO₃Cl₂⁺ + 2 H₂O", "free_energy_at_25_C_kJ_per_mol": {"ωB97M-V": -40.1, "PBE0-D3(BJ)": -25.9, "r²SCAN-D4": -37.2, "LC-ωPBE-D3(BJ)": -30.1, "ωB97M-V in C-PCM": -51.0}, "energy_without_thermal_terms_by_ωB97M-V_kJ_per_mol": -117.6, "centre": "In2", "centre's_charge": 1.35, "centre's_neighbours": [{"atoms": "In2–N5", "group": "NH₃, which leaves", "length_ang": 2.257, "bond_order": 0.36, "charge": -0.81, "hydrogen_bonds_accepted": 0}, {"atoms": "In2–O1", "group": "OH₂", "length_ang": 2.296, "bond_order": 0.26, "charge": -0.74, "hydrogen_bonds_accepted": 0, "angle_from_the_leaving_atom": 89}, {"atoms": "In2–Cl3", "group": "Cl", "length_ang": 2.465, "bond_order": 0.65, "charge": -0.56, "hydrogen_bonds_accepted": 0, "angle_from_the_leaving_atom": 96}, {"atoms": "In2–Cl4", "group": "Cl", "length_ang": 2.463, "bond_order": 0.65, "charge": -0.56, "hydrogen_bonds_accepted": 0, "angle_from_the_leaving_atom": 96}, {"atoms": "In2–O7", "group": "OH₂", "length_ang": 2.274, "bond_order": 0.28, "charge": -0.73, "hydrogen_bonds_accepted": 0, "angle_from_the_leaving_atom": 168}, {"atoms": "In2–O9", "group": "OH₂", "length_ang": 2.28, "bond_order": 0.28, "charge": -0.75, "hydrogen_bonds_accepted": 0, "angle_from_the_leaving_atom": 85}]}, {"point": "saddle 1", "what": "Between the two ends of its descents, In2–N5 breaks and H11 moves from O1 to N5.", "unstable_mode_per_cm": "155i", "that_mode_mostly_changes": ["N5–H11", "In2–N5"], "free_energy_at_25_C_kJ_per_mol": {"ωB97M-V": 22.1, "PBE0-D3(BJ)": 33.2, "r²SCAN-D4": 22.8, "LC-ωPBE-D3(BJ)": 33.4, "ωB97M-V in C-PCM": 20.2}, "energy_without_thermal_terms_by_ωB97M-V_kJ_per_mol": -52.8, "centre": "In2", "centre's_charge": 1.35, "centre's_neighbours": [{"atoms": "In2–N5", "group": "NH₃, which leaves", "length_ang": 3.012, "bond_order": 0.09, "charge": -0.83, "hydrogen_bonds_accepted": 1}, {"atoms": "In2–O1", "group": "OH₂", "length_ang": 2.228, "bond_order": 0.3, "charge": -0.74, "hydrogen_bonds_accepted": 0, "angle_from_the_leaving_atom": 62}, {"atoms": "In2–Cl3", "group": "Cl", "length_ang": 2.43, "bond_order": 0.7, "charge": -0.53, "hydrogen_bonds_accepted": 0, "angle_from_the_leaving_atom": 82}, {"atoms": "In2–Cl4", "group": "Cl", "length_ang": 2.406, "bond_order": 0.73, "charge": -0.51, "hydrogen_bonds_accepted": 0, "angle_from_the_leaving_atom": 169}, {"atoms": "In2–O7", "group": "OH₂", "length_ang": 2.222, "bond_order": 0.32, "charge": -0.74, "hydrogen_bonds_accepted": 0, "angle_from_the_leaving_atom": 80}, {"atoms": "In2–O9", "group": "OH₂", "length_ang": 2.231, "bond_order": 0.31, "charge": -0.72, "hydrogen_bonds_accepted": 0, "angle_from_the_leaving_atom": 80}], "other_changing_bonds": [{"atoms": "N5–H11", "length_ang": 1.868, "bond_order": 0.09}]}, {"point": "the products' complex", "molecules": "InH₇O₄Cl₂ + NH₄⁺ + H₂O", "free_energy_at_25_C_kJ_per_mol": {"ωB97M-V": -19.6, "PBE0-D3(BJ)": -5.3, "r²SCAN-D4": -24.4, "LC-ωPBE-D3(BJ)": -9.0, "ωB97M-V in C-PCM": -33.5}, "energy_without_thermal_terms_by_ωB97M-V_kJ_per_mol": -94.7, "centre": "In2", "centre's_charge": 1.34, "centre's_neighbours": [{"atoms": "In2–N5", "group": "NH₄, which leaves", "length_ang": 3.944, "bond_order": 0, "charge": -0.61, "hydrogen_bonds_accepted": 0}, {"atoms": "In2–O1", "group": "OH₂", "length_ang": 2.317, "bond_order": 0.24, "charge": -0.72, "hydrogen_bonds_accepted": 0}, {"atoms": "In2–Cl3", "group": "Cl", "length_ang": 2.468, "bond_order": 0.66, "charge": -0.56, "hydrogen_bonds_accepted": 0}, {"atoms": "In2–Cl4", "group": "Cl", "length_ang": 2.453, "bond_order": 0.67, "charge": -0.55, "hydrogen_bonds_accepted": 0}, {"atoms": "In2–O6", "group": "OH", "length_ang": 2.117, "bond_order": 0.44, "charge": -0.9, "hydrogen_bonds_accepted": 2}, {"atoms": "In2–O8", "group": "OH₂", "length_ang": 2.343, "bond_order": 0.23, "charge": -0.73, "hydrogen_bonds_accepted": 0}, {"atoms": "In2–O9", "group": "OH₂", "length_ang": 2.306, "bond_order": 0.26, "charge": -0.73, "hydrogen_bonds_accepted": 0}], "imaginary_modes_counted_as_real_per_cm": ["34i"]}], "barrier": {"at_25_C_kJ_per_mol": {"ωB97M-V": 62.2, "PBE0-D3(BJ)": 59.1, "r²SCAN-D4": 60.0, "LC-ωPBE-D3(BJ)": 63.5, "ωB97M-V in C-PCM": 71.2}, "range_over_the_methods_kJ_per_mol": 12.1, "that_range_as_percent_of_ωB97M-V's_barrier": 19, "by_ωB97M-V_it_runs": "from the reactants' complex to saddle 1", "its_parts_by_ωB97M-V_kJ_per_mol": {"energy_in_a_vacuum": 62.2, "the_continuum": 2.7, "zero_point_energy": -4.2, "thermal_enthalpy": -1.4, "minus_T_times_entropy": 2.9}, "the_same_rise_by_the_structures'_B3LYP-D4_kJ_per_mol": 63.5}, "rates": [{"celsius": 25, "barrier_by_ωB97M-V_kJ_per_mol": 62.2, "log10_of_the_rate_per_second_with_1_mol_per_L_of_etchant": {"ωB97M-V": 1.9, "PBE0-D3(BJ)": 2.4, "r²SCAN-D4": 2.3, "LC-ωPBE-D3(BJ)": 1.7, "ωB97M-V in C-PCM": 0.3}}, {"celsius": 80, "barrier_by_ωB97M-V_kJ_per_mol": 62.8, "log10_of_the_rate_per_second_with_1_mol_per_L_of_etchant": {"ωB97M-V": 3.6, "PBE0-D3(BJ)": 4.0, "r²SCAN-D4": 3.9, "LC-ωPBE-D3(BJ)": 3.4, "ωB97M-V in C-PCM": 2.2}}, {"celsius": 160, "barrier_by_ωB97M-V_kJ_per_mol": 63.9, "log10_of_the_rate_per_second_with_1_mol_per_L_of_etchant": {"ωB97M-V": 5.2, "PBE0-D3(BJ)": 5.6, "r²SCAN-D4": 5.5, "LC-ωPBE-D3(BJ)": 5.1, "ωB97M-V in C-PCM": 4.2}}], "net_reaction": {"about": "That bond's reaction with the neutral reagent, between separate molecules in the continuum with no explicit water, each at 1 mol/L but for water, which is pure. The form of [NH2][In](<-[OH2])([Cl])[Cl] that is used has NH₃(In) and OH(In) in place of the named form's NH₂(In) and OH₂(In), since none was found that is clearly lower by ωB97M-V. Against eight measured equilibria, ωB97M-V's net reactions are 28 kJ/mol (109%) too favourable for the four in which HF replaces a borate's OH, and 6 (47%) off on average for the rest.", "smiles": "O + [NH2][In](<-[OH2])([Cl])[Cl] >> N + [OH][In](<-[OH2])([Cl])[Cl]", "free_energy_at_25_C_kJ_per_mol": {"ωB97M-V": 43.0, "PBE0-D3(BJ)": 46.8, "r²SCAN-D4": 43.5, "LC-ωPBE-D3(BJ)": 48.6, "CCSD(T)": 43.3, "ωB97M-V in C-PCM": 47.8}, "energy_without_thermal_terms_by_ωB97M-V_kJ_per_mol": 55.4}, "starts_in_the_search": 11053, "series": ["InCl₂(H₂O) bound to an element of group V, in which what changes is the group that leaves", "InCl₂(H₂O)–NH₂ with each etchant"], "structures_ang": {"the separate cluster": ["N 1.409 0.101 0.429", "In -0.734 -0.226 -0.012", "O -1.069 0.912 -1.676", "Cl -1.932 0.441 1.968", "Cl -0.976 -2.603 -0.320", "H 1.717 -0.446 1.240", "H 1.602 1.088 0.631", "H 1.998 -0.170 -0.366", "H -2.014 0.902 -1.893"], "the reactants' complex": ["O -1.215 1.333 -0.403", "In 0.418 0.025 -1.348", "Cl 0.194 1.435 -3.357", "Cl 2.340 -1.381 -1.979", "N -1.180 -1.468 -1.907", "O -2.075 -0.181 1.665", "O 1.816 1.520 -0.359", "O 2.464 0.266 1.957", "O 0.371 -0.992 0.692", "H -1.677 0.869 0.342", "H -1.907 1.609 -1.027", "H -2.104 -1.029 -1.964", "H -1.242 -2.221 -1.216", "H -2.170 0.230 2.539", "H 1.098 -0.655 1.268", "H -2.847 -0.761 1.565", "H 2.137 1.178 0.515", "H 1.382 2.369 -0.169", "H -0.993 -1.902 -2.815", "H 2.326 0.718 2.805", "H -0.470 -0.801 1.171", "H 3.333 -0.161 2.028"], "saddle 1": ["O -0.274 1.587 -1.569", "In 0.967 1.357 0.266", "Cl 3.009 1.697 -1.007", "Cl 0.734 3.342 1.607", "N 0.708 -1.013 -1.574", "O 0.125 -2.124 1.621", "O -0.831 0.384 1.138", "O -2.785 1.226 -0.559", "O 1.991 -0.196 1.498", "H -1.239 1.584 -1.341", "H -0.075 0.658 -1.865", "H 1.475 -1.358 -0.992", "H -0.085 -1.636 -1.402", "H 0.132 -2.814 0.938", "H 1.446 -1.025 1.590", "H -0.067 -2.581 2.455", "H -1.645 0.552 0.601", "H -0.724 -0.591 1.258", "H 1.000 -1.166 -2.542", "H -3.384 0.626 -1.031", "H 2.863 -0.465 1.161", "H -3.341 1.960 -0.251"], "the products' complex": ["O 1.500 0.654 -1.954", "In 0.720 1.339 0.118", "Cl 0.031 3.611 -0.556", "Cl 3.052 1.791 0.727", "N -0.609 -1.919 -1.666", "O -1.092 0.369 -0.393", "O -1.353 -0.829 1.976", "O 1.175 -0.857 0.795", "O 0.016 1.489 2.309", "H 0.829 0.717 -2.656", "H 2.273 1.140 -2.288", "H -1.413 -2.553 -1.629", "H -0.344 -1.773 -2.646", "H -1.719 0.979 -0.810", "H -0.499 2.285 2.520", "H 0.180 -2.349 -1.171", "H -1.550 -0.461 1.075", "H -2.155 -1.268 2.295", "H -0.846 -0.978 -1.198", "H 0.427 -1.168 1.352", "H -0.592 0.720 2.454", "H 1.969 -0.940 1.347"]}, "run_times": ["search by a learned potential (OrbMol-v2) plus a model of solvation, 7 runs (9 to 22 atoms): 28 to 1,043 s each on 16 vCPUs (AMD EPYC, Intel Xeon).", "convergence of saddles, with the descents to their ends, by B3LYP-D4 in C-PCM water, in PySCF (22 atoms): 526 s on 8 vCPUs (AMD EPYC).", "relaxation of the lowest candidates by B3LYP-D4 in C-PCM water, in PySCF, 3 runs (22 atoms): 279 to 404 s each on 8 vCPUs (AMD EPYC, Intel Xeon).", "vibrations by B3LYP-D4 in C-PCM water, in PySCF, 4 runs (22 atoms): 470 to 878 s each on 16 vCPUs (AMD EPYC, Intel Xeon).", "def2-TZVPD single points in PySCF, in four functionals in SMD water, and in ωB97M-V also in C-PCM and a vacuum, 9 runs (3 to 22 atoms): 14 to 870 s each on 4 vCPUs (AMD EPYC).", "search by a learned potential (OrbMol-v2) plus a model of solvation, 4 runs (3 to 9 atoms): 10 to 190 s each on 4 vCPUs (AMD EPYC).", "relaxation of the lowest candidates by B3LYP-D4 in C-PCM water, in PySCF, 5 runs (3 to 13 atoms): 17 to 151 s each on 4 vCPUs (AMD EPYC, Intel Xeon).", "vibrations by B3LYP-D4 in C-PCM water, in PySCF, 5 runs (3 to 13 atoms): 7 to 158 s each on 4 vCPUs (AMD EPYC, Intel Xeon)."]}